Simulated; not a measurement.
{"formula": "ZnS", "space_group": "P6_3mc", "property": "point defect", "of": {"defect": "Zn vacancy", "site": ["Zn", "2b", "1/3", "2/3", 0.8332]}, "method": {"name": "HSE06 supercell at one k-point, with the atoms relaxed from where r²SCAN left them after a search in PBEsol, and corrected for its size, with r²SCAN's changes of energy in a larger supercell of 192 atoms", "program": "VASP 6.6.1, with our DFT code for the band gap and the permittivities, and pydefect 0.10.1 for the correction", "known_error": "This sort of defect wasn't checked systematically, but donors' levels deeper than 0.1 eV were 0.3 eV from measured ones on average, and anion vacancies' 0.5 eV; it binds localised holes less deeply than our study in r²SCAN, by up to 2 eV in the widest gaps; those tests had no larger supercell and no relaxation in the hybrid."}, "notes": ["At a charge of 0 or above, the vacancy's holes can bond the anions around it in many ways. So further starting structures brought those anions together, or moved one towards the empty site. The most promising new structures, if any, were also relaxed in r²SCAN, and count where it finds them clearly lower. A still lower one isn't ruled out.", "Only the nearest neighbours are listed, so longer bonds may be left out. An element's sites are numbered in the order in which the structure lists them.", "The remaining notes are on the crystal's structure and ground state.", "The gap in r²SCAN is typically 20 to 30% too narrow, by our tests."], "caution": "Some of these results are doubtful; see the notes after them.", "values": {"host_band_gap_eV": 3.39, "stable_charges": [2, 0, -2], "further_charges_may_be_stable": true, "transition_levels": [{"charges": "+2/0", "above_valence_band_eV": 0.61, "below_conduction_band_eV": 2.78}, {"charges": "0/-2", "above_valence_band_eV": 0.99, "below_conduction_band_eV": 2.4}]}, "structure": {"cell": {"a": 3.81, "c": 18.689}, "sites": [["Zn", "2a", 0, 0, 0], ["Zn", "2b", "1/3", "2/3", 0.1668], ["Zn", "2b", "1/3", "2/3", 0.8332], ["S", "2a", 0, 0, 0.1251], ["S", "2b", "1/3", "2/3", 0.2916], ["S", "2b", "1/3", "2/3", 0.9581]], "relaxed_in": "r²SCAN", "starting_structure": "a calculated one from the Materials Project"}, "ground_state": {"method": "r²SCAN", "program": "our DFT code", "energy_above_hull_meV_per_atom": 0, "magnetic_order": "none"}, "notes_on_the_results": {"notes": ["Charges from +2 to −2 were calculated, in a supercell of 84 atoms whose images lie 10.1 Å apart. There, at one mean-value k-point, away from Γ, VASP relaxed 75 defect structures with PBEsol, and then, with r²SCAN, the best at each charge that the defect held. A relaxation stops, often at its first step in the second functional, once it is predicted to gain under 4 meV more in the first or 8 meV in the second, and that gain is counted. One that runs out of steps may have up to 50 meV left. The size correction (after Kumagai and Oba) uses a static permittivity of 8.4 to 8.6 by axis. Each of three sites of Zn had its own search through the charges. The numbers here are for the site Zn3, on which the defect costs least in r²SCAN, to within 0.1 eV, in mid-gap.", "VASP then relaxed the perfect cell and six of the defect's structures in HSE06, on the same lattice. The perfect cell's atoms moved by up to 0.01 Å, which gained 0.00 eV, and the defect's structures were given the same moves beforehand. The valence-band top is the perfect cell's highest level, moved by r²SCAN's step from its k-point to the true top, and the gap of 3.4 eV is HSE06's by our DFT code.", "With r²SCAN, VASP also relaxed the states that are stable or nearly so in a larger supercell, of 192 atoms whose images lie 15.2 Å apart, and corrected them likewise. That changed their energies by +0.07 eV at +2, +0.06 eV at +1, +0.06 eV at 0, +0.08 eV at −1 and −0.04 eV at −2. HSE06 wasn't run in that cell, and its energies at those charges are given the same changes. A still larger cell might move a level by up to as much again, either way.", "As the Fermi level rises through the gap, the defect's charge goes from +2 to 0, then −2. (+2/0) lies 0.61 eV above the valence-band top and 2.78 eV below the conduction-band bottom. It takes more than one electron at once (negative U), and there the charge +1 lies 0.45 eV higher. (0/−2) lies 0.99 eV above the valence-band top and 2.40 eV below the conduction-band bottom. It takes more than one electron at once, but there the charge −1 lies 0.03 eV higher, so near that a negative U isn't shown.", "Counting from the valence-band top, the study from r²SCAN's energies, in the same gap, has (+2/−1) unsettled at 0.53 eV; (−1/−2) at 1.21 eV. That study's energy at a charge of −1 isn't plain r²SCAN's, whose self-interaction tends to spread a carrier. The trapped hole's energy is taken from its orbital, as calculated in the same structure without that carrier.", "At a charge of −2, its 4 nearest S (at first 2.33 Å away) move about 0.1 Å inwards. At a charge of 0, its 4 nearest S (at first 2.33 Å away) move by 0.1 to 0.6 Å inwards, and two S have formed a bond of 2.09 Å. At a charge of +2, one S atom nearby moves 2.1 Å, into the empty site, and then has 2 S at 2.07 Å.", "The defect's own relaxation in HSE06 gained 0.04 eV at +2, 0.03 eV at +1, 0.03 eV at 0, 0.02 eV at −1 and 0.02 eV at −2. With self-interaction taken out, the study in r²SCAN traps a hole 1.21 eV from the valence-band top, at a charge of −1. Methods can differ by half an eV or more on such a carrier, even on one structure.", "The following capture's numbers are only for information, and aren't settled, since one of its two states isn't counted as stable. At a charge of +2 the defect can capture an electron from the conduction-band bottom, which frees 2.33 eV. The atoms then move, by 7.3 amu^½ Å in mass-weighted distance, and give 1.45 eV to phonons, so the emission peaks at 0.88 eV. Of that relaxation, 0.10 eV is the correction for the cell's size, mostly for the ions' polarisation beyond it. The motion and its forces are only those within the cell. By the forces that set off that motion, the phonons' mean energy is 29 meV, and so the Huang–Rhys factor is 50. That makes the band 0.49 eV wide at half its height in the cold, and 0.68 eV at 300 K. The two states' parabolas cross 0.13 eV up, which is the classical barrier to capture without light. Any error in HSE06's gap passes into these energies. This capture is at the level (+2/+1), 1.06 eV above the valence-band top and 2.33 eV below the conduction-band bottom. That isn't among the levels above, since the state at a charge of +1 misses being stable by 0.45 eV where it comes nearest. In that state, with one unpaired electron and 85% of the atoms' spin on two S, one S atom nearby moves 1.6 Å towards the site, and then has 1 S at 2.05 Å.", "The levels on the other sites are only for information, and are from r²SCAN's energies in the first supercell, counted from HSE06's valence-band top. On Zn1 it costs 0.01 eV more in mid-gap, and has (+2/−1) unsettled at 0.54 eV; (−1/−2) at 1.33 eV. On Zn2 it costs 0.03 eV more in mid-gap, and has (+2/−1) unsettled at 0.52 eV; (−1/−2) at 1.36 eV.", "HSE06 often makes so wide a gap too narrow, by a few tenths of an eV or, in the widest, by over 2 eV, so levels may lie further from one edge or both than is given, and one just inside the true gap may be missed.", "Another form of this crystal is 1 meV per atom lower, so this one may be unstable to a distortion that this supercell can't hold."]}, "run_times": {"this_property": ["Our DFT code, r²SCAN single point (12 atoms, 72 k-points): 22 s on 4 vCPUs (Intel Xeon).", "Our DFT code, HSE06 single point (12 atoms, 72 k-points): 31 s on 16 vCPUs (AMD EPYC).", "Our DFT code, r²SCAN single point with band energies (12 atoms, 128 k-points, bands at 4 k-points): 31 s on 4 vCPUs (Intel Xeon).", "Our DFT code, r²SCAN DFPT Γ-point phonons, permittivity and Born charges with their ground state (12 atoms, 98 k-points, further k-points of its own for the field's response): 44 s on 16 vCPUs (AMD EPYC).", "pydefect, finite-size charge corrections, 100 runs: 2 to 5 s each on 4 vCPUs, summing to 4.9 min.", "Its runs, timed or not, include those on the perfect crystal, and the semilocal search for the defect's structures."]}}